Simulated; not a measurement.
{"material": "amorphous Hf₆₀Si₄₀ oxynitride with 50% N", "nominal_atomic_percent": {"Hf": 23.08, "N": 30.77, "O": 30.77, "Si": 15.38}, "how_its_cells_were_made": "The learned potential PET-MAD-S 1.6 cooled 6 melts of about 104 atoms (starting temperature 3900 to 4400 K) at 86 to 96 K/ps, with its pressure corrected to DFT's, to 45% of their starting temperature, and then to 300 K in a few ps. VASP, in r²SCAN+rVV10 without spin, then relaxed each glass's atoms and volume at 0 K. Springs kept the hot anions from pairing. So fast a quench leaves more disorder than a real glass has, and the composition may really crystallise or unmix.", "cell": "Number 3 of 6. One cell's values scatter about the glass's.", "atoms_in_the_cell": {"Hf": 24, "N": 32, "O": 32, "Si": 16}, "structure": {"method": "A learned potential's quench, last relaxed in r²SCAN+rVV10 by our DFT code.", "cubic_cell_side_angstrom": 10.723, "positions_angstrom": {"Hf": [[6.11, 8.42, 1.45], [0.87, 9.88, 1.2], [8.64, 3.34, 8.89], [5.13, 3.34, 7.77], [4.54, 5.42, 5.75], [7.75, 5.8, 7.07], [3.97, 0.31, 6.41], [3.42, 10.5, 2.87], [2.84, 8.25, 5.31], [7.57, 5.06, 0.48], [0.18, 6.31, 7.0], [6.69, 9.87, 9.18], [8.8, 1.01, 0.41], [3.46, 4.7, 10.48], [5.87, 6.75, 9.32], [4.65, 2.58, 3.93], [9.25, 8.16, 0.15], [2.14, 3.02, 6.2], [0.9, 0.31, 4.97], [8.93, 8.83, 6.88], [7.35, 1.16, 6.28], [9.56, 3.91, 5.1], [5.77, 2.14, 0.74], [8.62, 9.14, 3.21]], "N": [[0.14, 0.97, 0.39], [1.53, 5.43, 0.33], [2.21, 2.85, 10.03], [4.71, 3.02, 9.79], [9.14, 4.3, 7.04], [3.33, 6.41, 4.25], [9.16, 6.96, 6.25], [4.46, 7.81, 6.82], [6.93, 9.27, 5.47], [3.49, 1.9, 7.61], [7.35, 7.5, 2.91], [0.88, 4.75, 5.76], [2.88, 1.35, 4.93], [7.57, 3.09, 0.13], [8.19, 2.41, 4.97], [7.0, 7.86, 7.82], [10.39, 8.4, 2.33], [5.56, 0.99, 5.07], [2.91, 9.69, 1.05], [9.15, 1.85, 2.34], [10.32, 3.68, 10.05], [8.3, 9.69, 1.19], [6.4, 6.52, 5.49], [1.9, 9.31, 3.76], [5.17, 8.76, 10.14], [2.11, 9.91, 6.46], [10.08, 9.42, 4.81], [3.45, 4.7, 1.89], [0.94, 3.12, 1.72], [2.68, 8.87, 8.92], [9.08, 1.41, 8.98], [6.39, 2.52, 2.71]], "O": [[4.36, 9.53, 4.71], [3.85, 0.43, 9.83], [0.67, 0.06, 8.57], [3.37, 4.45, 7.15], [5.86, 0.02, 7.63], [1.0, 5.35, 3.1], [0.95, 0.62, 2.87], [10.69, 6.14, 8.94], [3.02, 4.03, 4.57], [9.22, 0.22, 6.75], [0.2, 2.41, 4.32], [5.37, 3.62, 5.62], [4.04, 1.57, 2.19], [5.51, 9.96, 2.7], [3.78, 6.41, 9.22], [8.29, 5.14, 4.07], [6.61, 0.57, 10.64], [4.59, 7.29, 1.98], [2.19, 6.99, 7.03], [5.65, 5.33, 3.37], [8.63, 9.26, 9.11], [0.47, 1.82, 6.79], [0.95, 7.16, 4.83], [7.55, 0.19, 3.72], [0.29, 8.8, 10.42], [6.95, 2.58, 7.62], [0.14, 8.47, 7.55], [7.24, 7.32, 0.06], [5.69, 5.32, 7.72], [7.71, 5.35, 9.2], [5.57, 5.36, 0.13], [9.49, 6.0, 0.52]], "Si": [[0.02, 5.31, 10.32], [1.69, 4.63, 1.82], [3.4, 1.92, 9.35], [3.31, 7.51, 8.09], [7.04, 6.18, 3.93], [6.02, 10.22, 4.33], [0.09, 2.04, 2.69], [3.6, 9.57, 10.22], [4.21, 5.95, 2.77], [1.8, 5.48, 4.49], [7.8, 1.88, 3.39], [10.24, 0.96, 7.87], [0.72, 2.57, 0.07], [6.11, 8.02, 6.35], [0.42, 8.43, 3.85], [1.37, 9.47, 7.96]]}}, "density": {"method": "The volume that VASP's r²SCAN+rVV10 gave after the learned potential's quench.", "known_error": "It was 4% from the measured density (root mean square) in 45 oxide glasses and dense films.", "g_per_cm3": 7.67}, "thermal_conductivity": {"method": "Calculated by the harmonic theory of Allen and Feldman, in r²SCAN+rVV10 without spin, by our plane-wave PAW DFT code. That relaxed the cell's atoms again at its volume, to 0.003 eV/Å, and found its force constants by perturbation theory, at 500 eV and Γ. They were interpolated to 4×4×4 wavevectors, with the long-ranged forces of the Born charges. A mode's diffusivity sums its couplings to the others by the heat flux, and we gave that sum's delta function a Gaussian's standard deviation of 1.3 meV, which is four spacings of the lower half of the modes. The modes have Bose–Einstein statistics, and the structure is frozen at every temperature. Anharmonicity, the long free paths of sound waves, any electrons' heat and a film's interfaces are left out.", "known_error": "It usually reads low, and it failed its check on films. For about 55 bulk oxide glasses at room temperature, it gave a median 0.8 of the measured value, and 0.65 to 1.1 for eight in ten. About a quarter of those were measured as diffusivities, which we multiplied by our own heat capacities. For 19 oxide and nitride films the median was 0.8 too, but that range was 0.5 to 1.6, and it predicted the changes between one laboratory's films no better than assuming none. In–Zn and In–Ga–Zn oxides read 0.45 to 0.75, and no oxide of Hf or Zr could be checked. Other temperatures are nearly unchecked, and the cold values can be much lower still, as Si₃N₄'s was at 100 K.", "at_300_k_w_per_m_k": 0.737, "along_x_y_and_z_at_300_k_w_per_m_k": [0.746, 0.754, 0.711], "by_temperature_w_per_m_k": {"100 K": 0.334, "150 K": 0.472, "200 K": 0.585, "250 K": 0.671, "300 K": 0.737, "400 K": 0.824, "500 K": 0.875, "600 K": 0.907}}, "dielectric_response": {"method": "Perturbation theory in r²SCAN+rVV10 by our DFT code, on a shifted 2×2×2 mesh, with the ions' part from the harmonic modes at Γ. One soft mode can dominate that part in a cell.", "known_error": "These weren't themselves checked against measurements. In 356 oxide cells both constants were a median 2% above those of a method in VASP, whose static constant erred by about 25% against measured oxides. That one was 1.6 to 1.8 times too high for five of nine films with much La or Zr, and only 0.4 to 0.6 of the four highest measured constants, those of Nb₂O₅, SrTa₂O₆, LaLuO₃ and a bismuth borate.", "electronic_dielectric_constant": 5.03, "static_dielectric_constant": 20.6, "mean_born_charges_e": {"Hf": 4.77, "N": -2.89, "O": -2.45, "Si": 3.52}}, "run_times": ["r²SCAN+rVV10 relaxation, perturbation theory with a field and Allen–Feldman sums in our DFT code (104 atoms): 766 s on 16 vCPUs (AMD EPYC)."]}